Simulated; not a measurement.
{"formula": "AgCuSbTe3", "space_group": "P2_1/m", "property": "orbital make-up of the electronic states", "method": {"name": "r²SCAN+rVV10, with Löwdin's projections of the states", "program": "our DFT code", "known_error": "In our tests on 61 crystals, our DFT code and VASP agreed within 0.05 eV on a centre and 1 point on a share nine times in ten, but another choice of orbitals often changes a share by 10 to 60% of itself, and typically moves a centre by 0.1 eV, or by 0.3 for an early metal's d and 0.7 for a metal's p."}, "notes": ["Our DFT code projects the states on free atoms' orbitals, made orthogonal by Löwdin's method, and our own script averages over energy, so counts and shares are approximate.", "A shell's centre is the mean energy of the middle 80% of its filled states, over all its element's atoms, and its marks are the means around their 10% and 90% points. Its count includes its share of the bonds, so a formally empty shell has one too.", "Energies are from the Fermi level, and states are counted down to −12 eV, or −17 for Sb 5s, Sb 5p, Te 5s and Te 5p. A shell may have gaps between its marks, so its centre is a mean and needn't be a level. Weight in a distant band can pull a mark far out, and the centre too.", "Densities of states are of both spins, and are converged to about 5%, except beside narrow peaks and in dips. Those at the Fermi level are averaged over about 0.1 eV, so beside a steep edge they take in its tail.", "The rest of the states lies in shells that aren't named, such as most elements' outer s, or in no orbital, as between the atoms. Most metals' empty p shells aren't projected on, so their neighbours' counts and shares take in part of that weight.", "These states are calculated without spin–orbit coupling, which would split Sb 5p and Te 5p."], "values": {"filled_shells": {"Ag 4d": {"electrons_per_atom": 9.8, "centre_eV": -4.52, "lower_mark_eV": -5.2, "upper_mark_eV": -3.2}, "Cu 3d": {"electrons_per_atom": 9.7, "centre_eV": -2.84, "lower_mark_eV": -4.0, "upper_mark_eV": -1.7}, "Sb 5s": {"electrons_per_atom": 1.9, "centre_eV": -9.02, "lower_mark_eV": -12.6, "upper_mark_eV": -2.6}, "Sb 5p": {"electrons_per_atom": 2.9, "centre_eV": null, "lower_mark_eV": null, "upper_mark_eV": -1.1}, "Te 5s": {"electrons_per_atom": 1.9, "centre_eV": -11.3, "lower_mark_eV": -12.5, "upper_mark_eV": -6.5}, "Te 5p": {"electrons_per_atom": 4.4, "centre_eV": -2.87, "lower_mark_eV": -5.6, "upper_mark_eV": -0.6}}, "states_at_the_fermi_level_per_eV_per_atom": 0.42, "mean_states_per_eV_per_atom_in_ranges_from_the_fermi_level": {"−1.5 to 0 eV": 0.63, "−0.3 to 0 eV": 0.44, "0 to 0.3 eV": 0.38, "0 to 1.5 eV": 0.25}, "shares_at_the_fermi_level_percent": {"Te 5p": 71, "Cu 3d": 7, "Ag 4d": 7, "Sb 5p": 6, "Sb 5s": 3, "Te 5s": 1, "the rest": 5}, "states_at_the_fermi_level_per_eV_per_atom_of_its_element": {"Ag 4d": 0.18, "Cu 3d": 0.18, "Sb 5s": 0.08, "Sb 5p": 0.15, "Te 5s": 0.011, "Te 5p": 0.59}}, "structure": {"cell": {"a": 8.36, "b": 4.294, "c": 8.974, "beta": 96.44}, "sites": [["Ag", "2e", 0.1463, 0.25, 0.1573], ["Cu", "2e", 0.575, 0.25, 0.4915], ["Sb", "2e", 0.6479, 0.25, 0.1836], ["Te", "2e", 0.0985, 0.25, 0.841], ["Te", "2e", 0.2555, 0.25, 0.4686], ["Te", "2e", 0.6155, 0.25, 0.8583]], "relaxed_in": "r²SCAN+rVV10", "starting_structure": "a calculated one from the Alexandria database"}, "ground_state": {"method": "r²SCAN+rVV10", "program": "our DFT code", "energy_above_hull_meV_per_atom": 48, "magnetic_order": "none"}, "notes_on_the_results": {"notes": ["Part of Sb 5p lies far down, among the s bands, which pull its lower mark down to −9.0 eV, and can pull its centre too, which comes out at −3.76 eV, so neither is given as a value.", "Within 1.5 eV of the Fermi level the density of states, per eV and atom and averaged over about 0.1 eV, is highest (0.85) at −1.40 eV. Within 1.5 eV of the Fermi level it is lowest (0.033) at +0.65 eV."]}, "run_times": {"this_property": ["Our DFT code, r²SCAN+rVV10 single point with density of states (12 atoms, 160 k-points, 960-point k-mesh for the density of states): 46 s on 16 vCPUs (AMD EPYC)."]}}